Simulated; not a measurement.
{"formula": "CsK2HgF6", "space_group": "P2_1/c", "property": "altermagnetism and spin splitting", "method": {"name": "r²SCAN", "program": "dft", "known_error": "Its classing of a given order agreed with a second analysis for all 137 antiferromagnets in our tests, so it is as sure as the calculated order and structure."}, "notes": ["The values leave out spin–orbit coupling.", "The remaining notes are on the crystal's structure and ground state.", "r²SCAN can choose the wrong magnetic order, or give one to a crystal that really has none."], "caution": "The crystal's structure or ground state is in some doubt; see the notes after the results.", "values": {"is_altermagnet": false, "largest_spin_moment_within_a_sphere_μB": 0.34, "best_other_order_less_best_altermagnet_meV_per_magnetic_atom": -1.3}, "structure": {"cell": {"a": 6.42, "b": 6.976, "c": 10.796, "beta": 123.05}, "sites": [["Cs", "2a", 0, 0, 0], ["K", "4e", 0.2058, 0.0343, 0.7263], ["Hg", "2d", 0.5, 0, 0.5], ["F", "4e", 0.2055, 0.1499, 0.4839], ["F", "4e", 0.1956, 0.7415, 0.8656], ["F", "4e", 0.4409, 0.1272, 0.3059]], "relaxed_in": "r²SCAN", "starting_structure": "a calculated one from the Alexandria database"}, "ground_state": {"method": "r²SCAN", "program": "dft", "energy_above_hull_meV_per_atom": 31, "magnetic_order": "antiferromagnetic"}, "notes_on_the_results": {"notes": ["In the calculated order, spins are opposed in 1/3 of the Hg–Hg pairs at 6.42 Å and in all at 6.69 Å. The real crystal's pattern can be another.", "It isn't an altermagnet, since a translation takes one spin's atoms to the other's, which makes the two spins' bands the same at every k-point. Of the orders that were searched, the best altermagnet lies 1.3 meV per Hg higher. That compares the best order of each sort on the structure and k-points of the search's rougher runs, and so leaves out what each gains by relaxing.", "The remaining notes are on the crystal's structure and ground state.", "In r²SCAN, a gap as narrow as this crystal's is often half the real one, or less."]}}